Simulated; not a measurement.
{"formula": "Tl2PaI4Br2", "space_group": "C2/m", "property": "band gap", "method": {"name": "HSE06, without phonons or spin–orbit coupling", "program": "dft", "known_error": "We have no test on such magnets, and in our tests on four magnetic dioxides of actinides HSE06 missed the measured gap by 0.3 eV on average."}, "notes": ["The least direct gap is taken within one spin.", "HSE06 with spin–orbit coupling isn't set up here for magnets.", "Spin–orbit coupling, which is left out, splits a partly filled f shell, and may change this gap markedly.", "Coordinates of k are in the reciprocal axes of the conventional cell.", "The remaining notes are on the crystal's structure and ground state.", "Few compounds of Pa have been made, so a missing competing phase is likelier than usual.", "A partly filled 5f shell has several states in r²SCAN, and a calculation can end in one that is up to 0.1 eV per atom above the lowest, with another gap and another ranking of the magnetic orders.", "r²SCAN puts the filled 5f levels of protactinium too high and the empty ones too low, so the real gap may be much wider than r²SCAN's, as it was by 1.5 to 2 eV in our tests of three dioxides.", "r²SCAN+rVV10 can choose the wrong magnetic order, or give one to a crystal that really has none."], "caution": "The crystal's structure or ground state is in some doubt; see the notes after the results.", "values": {"band_gap_eV": 2.91, "gap_type": "indirect, but nearly direct", "valence_top_at": "Γ", "conduction_bottom_at": "zone-boundary point k = (1, 0, 0)", "least_direct_gap_eV": 2.94, "least_direct_gap_at": "zone-boundary point k = (1, 0, 0)", "band_gap_with_spin_orbit_eV": null}, "structure": {"cell": {"a": 13.355, "b": 8.182, "c": 8.182, "beta": 126.67}, "sites": [["Tl", "4i", 0.2402, 0, 0.734], ["Pa", "2a", 0, 0, 0], ["I", "8j", 0.0507, 0.2578, 0.3074], ["Br", "4i", 0.2498, 0, 0.1575]], "relaxed_in": "r²SCAN+rVV10", "starting_structure": "a calculated one from the Alexandria database"}, "ground_state": {"method": "r²SCAN+rVV10", "program": "dft", "energy_above_hull_meV_per_atom": 24, "band_gap_eV": 1.06, "band_gap_with_spin_orbit_eV": 0.91, "magnetic_order": "ferromagnetic", "kind_of_order_is_decided_in_this_method": false}, "notes_on_the_results": {"notes": ["Both edges belong to the majority spin.", "The remaining notes are on the crystal's structure and ground state.", "The ground state's moments on protactinium are the spins alone, without the orbital moments that spin–orbit coupling brings. The real moments on protactinium, and their order, may be quite different, or they may vanish.", "The magnetic order is undecided, since the lowest states are too close to rank with confidence. The spins lie 7.8 Å or more apart and hardly couple, so they would be paramagnetic at all but the lowest temperatures.", "The gap depends on the order: in r²SCAN+rVV10 and on the same k-points, another state, with opposed spins and no net moment, has a gap that is 0.08 eV wider."]}, "run_times": {"this_property": ["HSE06 single point with band energies, 2 runs (9 atoms, 3×3×3 k-mesh, bands at 6 k-points, spin-polarised): 3.5 to 5.6 min each on 16 vCPUs (Intel Xeon).", "PBEsol+U single point, 2 runs (9 atoms, 2×2×2 k-mesh, spin-polarised): 12 to 30 s each on 4 vCPUs (Intel Xeon).", "PBEsol+U search for the lowest filling of the orbitals (9 atoms, 2×2×2 k-mesh, spin-polarised, light settings): 16 s on 4 vCPUs (Intel Xeon).", "Together these used 2.5 vCPU-hours."]}}